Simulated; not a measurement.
{"formula": "Pt5ZnP", "space_group": "P4/mmm", "property": "relaxed structure and formation energy", "method": {"name": "r²SCAN", "program": "our DFT code", "known_error": "On alloys and other crystals with few anions or none in our tests, it missed measured formation enthalpies by 0.05 eV per atom and volumes by 1.5% on average."}, "notes": ["A learned potential took the relaxation's first steps, and DFT finished it. No distortion of lower symmetry was looked for, except any that an order of spins or orbitals brings, so the crystal may be unstable against one.", "The values with spin–orbit coupling rest on a further run, with no atom moved. All the others leave it out. In our tests on six compounds, our DFT code and VASP differed by 0.01 eV per atom on average in the coupling's effect on the formation energy.", "The hull is built from a list of measured and predicted phases of these elements, in the same method. Most of those were relaxed by a learned potential and then loosely by DFT, which in a few left the potential's cell as it was.", "In our tests the cohesive energies of 22 transition metals missed by 0.4 eV per atom on average, and a compound carries its elements' errors in proportion.", "The states at the Fermi level are averaged over about 0.1 eV.", "A label such as Pt1 counts that element's sites, in the structure's order.", "Our list of phases has no other structure of this formula, so none was compared."], "values": {"formation_energy_eV_per_atom": -0.468, "energy_above_hull_meV_per_atom": 0, "cohesive_energy_eV_per_atom": 5.22, "band_gap_eV": 0.0, "states_at_fermi_level_per_eV_per_atom": 0.4, "unenhanced_sommerfeld_coefficient_mJ_per_K2_per_mol_of_atoms": 0.94, "density_g_per_cm3": 16.96, "volume_Å3_per_atom": 14.99, "magnetic_order": "none", "formation_energy_with_spin_orbit_eV_per_atom": -0.431, "band_gap_with_spin_orbit_eV": 0.0, "states_at_fermi_level_with_spin_orbit_per_eV_per_atom": 0.43, "dimensions_of_bonding": 3, "is_polar": false, "nearest_neighbours_Å": {"Pt–P": 2.43, "Pt–Zn": 2.75}, "neighbours": {"Pt1": "4 Zn at 2.75 Å and 8 Pt at 2.80 Å [cuboctahedron]", "Pt2": "2 P at 2.43 Å (106° apart), 7 Pt (4 at 2.75, 2 at 2.80 and 1 at 2.91 Å) and 2 Zn at 2.80 Å", "Zn": "12 Pt (4 at 2.75 and 8 at 2.80 Å) [cuboctahedron]", "P": "8 Pt at 2.43 Å [PPt₈ cube]"}, "shortest_distances_of_other_pairs_Å": {"Zn–Zn": 3.89}, "lowest_mixture_of_other_formulas": [{"formula": "Pt5P2", "space_group": "C2/c", "share_of_atoms": 0.5, "formation_energy_eV_per_atom": -0.445, "structure_is_from": "the Materials Project"}, {"formula": "Pt3Zn", "space_group": "Pm-3m", "share_of_atoms": 0.429, "formation_energy_eV_per_atom": -0.364, "structure_is_from": "the Materials Project"}, {"formula": "PtZn", "space_group": "P4/mmm", "share_of_atoms": 0.071, "formation_energy_eV_per_atom": -0.632, "structure_is_from": "the Materials Project"}], "energy_above_that_mixture_meV_per_atom": -44}, "structure": {"cell": {"a": 3.888, "c": 6.944}, "sites": [["Pt", "1a", 0, 0, 0], ["Pt", "4i", 0, 0.5, 0.2908], ["Zn", "1c", 0.5, 0.5, 0], ["P", "1b", 0, 0, 0.5]], "relaxed_in": "r²SCAN", "before_relaxation": {"source": "a calculated one from the Materials Project", "space_group": "P4/mmm", "cell": {"a": 3.892, "c": 6.944}, "sites": [["Pt", "1a", 0, 0, 0], ["Pt", "4i", 0, 0.5, 0.2908], ["Zn", "1c", 0.5, 0.5, 0], ["P", "1b", 0, 0, 0.5]]}}, "notes_on_the_results": {"notes": ["The formation energy is relative to fcc Pt, hcp Zn and black P (measured enthalpies start from red P or else from white P, which lies higher).", "The relaxed crystal is itself among the listed phases, one from the Materials Project, and the Materials Project or the COD lists a sample in its space group.", "No lower state came from starting with parallel spins."]}, "run_times": {"relaxation_and_ground_state": ["Our DFT code, r²SCAN single point, 5 runs (7 atoms): from 3 s (294 k-points, light settings) to 14 s (294 k-points, spin-polarised, light settings) on 4 vCPUs (AMD EPYC), summing to 39 s.", "Our DFT code, r²SCAN relaxation (7 atoms, 384 k-points, 4 steps): 15 s on 4 vCPUs (AMD EPYC).", "Our DFT code, r²SCAN single point with band energies (7 atoms, 392 k-points, bands at 205 k-points): 12 s on 4 vCPUs (AMD EPYC).", "Our DFT code, r²SCAN single point with density of states (7 atoms, 216 k-points, 1,728-point k-mesh for the density of states): 9 s on 4 vCPUs (AMD EPYC).", "Our DFT code, r²SCAN+SOC single point with density of states (7 atoms, 216 k-points, 1,728-point k-mesh for the density of states): 71 s on 16 vCPUs (AMD EPYC).", "Together these used 24 vCPU-minutes."]}}